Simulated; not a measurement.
{"formula": "Cs2SrCuBr6", "space_group": "P4/mmm", "property": "relaxed structure and formation energy", "method": {"name": "r²SCAN+rVV10", "program": "dft"}, "notes": ["A learned potential took the relaxation's first steps, and DFT finished it. No distortion of lower symmetry was looked for, except any that an order of spins or orbitals brings, so the crystal may be unstable against one.", "The hull is built from a list of measured and predicted phases of these elements, in the same method. Most of those were relaxed by a learned potential and then loosely by DFT, which in a few left the potential's cell as it was.", "In our tests the cohesive energies of 22 transition metals missed by 0.4 eV per atom on average, and a compound carries its elements' errors in proportion.", "The states at the Fermi level are averaged over about 0.1 eV.", "A label such as Br1 counts that element's sites, in the structure's order.", "The formation energy is relative to bcc Cs, fcc Sr (ferromagnetic in r²SCAN+rVV10, unlike the real metal; the moments lower that metal by about 8 meV per Sr atom), fcc Cu and solid Br₂.", "Our list of phases has no other structure of this formula, so none was compared.", "Without a U, r²SCAN+rVV10 can turn an insulating oxide or halide with moments into a metal.", "r²SCAN+rVV10 can give a metal moments that are too large, or that the real one lacks, and can choose the wrong order."], "caution": "Some of these results are doubtful; see the notes after them.", "structure": {"cell": {"a": 5.72, "c": 10.678}, "sites": [["Cs", "2g", 0, 0, 0.272], ["Sr", "1c", 0.5, 0.5, 0], ["Cu", "1d", 0.5, 0.5, 0.5], ["Br", "2e", 0, 0.5, 0.5], ["Br", "2f", 0, 0.5, 0], ["Br", "2h", 0.5, 0.5, 0.2799]], "relaxed_in": "r²SCAN+rVV10", "before_relaxation": {"source": "a calculated one from the Alexandria database", "space_group": "P4/mmm", "cell": {"a": 5.851, "c": 10.907}, "sites": [["Cs", "2g", 0, 0, 0.2764], ["Sr", "1c", 0.5, 0.5, 0], ["Cu", "1d", 0.5, 0.5, 0.5], ["Br", "2e", 0, 0.5, 0.5], ["Br", "2f", 0, 0.5, 0], ["Br", "2h", 0.5, 0.5, 0.2819]]}}, "values": {"formation_energy_eV_per_atom": -1.636, "energy_above_hull_meV_per_atom": 73, "cohesive_energy_eV_per_atom": 3.29, "band_gap_eV": 0.0, "states_at_fermi_level_per_eV_per_atom": 0.1, "unenhanced_sommerfeld_coefficient_mJ_per_K2_per_mol_of_atoms": 0.23, "density_g_per_cm3": 4.26, "volume_Å3_per_atom": 34.94, "magnetic_order": "antiferromagnetic", "kind_of_order_is_decided_in_this_method": false, "net_moment_μB_per_formula_unit": 0.0, "dimensions_of_bonding": 3, "is_polar": false, "nearest_neighbours_Å": {"Cu–Br": 2.35, "Sr–Br": 2.86, "Cs–Br": 3.76}, "neighbours": {"Cs": "12 Br (4 at 3.76, 4 at 4.05 and 4 at 4.08 Å) [CsBr₁₂ cuboctahedron]", "Sr": "6 Br (4 at 2.86 and 2 at 2.99 Å) [SrBr₆ octahedron]", "Cu": "6 Br (2 at 2.35 and 4 at 2.86 Å, the nearest two 180° apart) [CuBr₆ octahedron, uneven bonds]", "Br1": "2 Cu at 2.86 Å (180° apart) and 4 Cs at 3.76 Å", "Br2": "2 Sr at 2.86 Å (180° apart) and 4 Cs at 4.08 Å", "Br3": "1 Cu at 2.35 Å, 1 Sr at 2.99 Å and 4 Cs at 4.05 Å"}, "lowest_mixture_of_other_formulas": [{"formula": "CsCuBr3", "space_group": "I4/mmm", "share_of_atoms": 0.5, "formation_energy_eV_per_atom": -1.117, "structure_is_by_analogy": true}, {"formula": "CsSr2Br5", "space_group": "P2_1/c", "share_of_atoms": 0.4, "formation_energy_eV_per_atom": -2.363, "structure_is_by_analogy": true}, {"formula": "CsBr", "space_group": "Pm-3m", "share_of_atoms": 0.1, "formation_energy_eV_per_atom": -2.06, "structure_is_from": "the Materials Project"}], "energy_above_that_mixture_meV_per_atom": 73}, "notes_on_the_results": {"notes": ["Through its 6 Br, Sr shares corners with 4 Sr (Sr–Br–Sr 180°) and 2 Cu. Through its 6 Br, Cu shares corners with 2 Sr and 4 Cu (Cu–Br–Cu 180°). That count leaves out Cs.", "The magnetic order is undecided, since the lowest states are too close to rank with confidence.", "Its electrons could fill whole bands, but these overlap the next by at least 1.05 eV."], "on_the_method": {"known_error": "On compounds with a large volume per atom in our tests, it missed measured formation enthalpies by 0.06 eV per atom and volumes by 1.7% on average. Its competing phases and elements may have used any of our builds. Put on one zero, their energies agreed within 0.13 meV per atom in nine of ten, but about one magnetic run in fifty ended in another state."}}, "run_times": {"relaxation_and_ground_state": ["The learned potential PET-MAD, first guess at the structure, which DFT may not use (10 atoms): 11 s on 4 vCPUs (AMD EPYC).", "r²SCAN+rVV10 single point, 7 runs (10 atoms): from 12 s (72 k-points, light settings) to 25 s (128 k-points, spin-polarised, light settings) on 4 vCPUs (Intel Xeon), summing to 2.4 min.", "r²SCAN+rVV10 single point, 10 runs (spin-polarised): from 9 s (20 atoms, 36 k-points, light settings) to 59 s (40 atoms, 32 k-points, light settings) on 16 vCPUs, summing to 4.0 min.", "r²SCAN+rVV10 relaxation (10 atoms, 128 k-points, spin-polarised, 6 steps): 13 s on 16 vCPUs (AMD EPYC).", "r²SCAN+rVV10 single point with band energies (20 atoms, 144 k-points, bands at 44 k-points, spin-polarised): 87 s on 16 vCPUs (Intel Xeon).", "Together these used 1.7 vCPU-hours."]}}